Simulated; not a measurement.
{"formula": "ScPtAl4", "space_group": "Cmcm", "property": "electric field gradients and quadrupole couplings", "method": {"name": "r²SCAN", "program": "dft", "known_error": "These runs use's own PAW data, which differ from the ground state's."}, "notes": ["The gradients are for atoms at rest. Vzz is the tensor's principal value of largest size. A coupling is the size of eQVzz/h, for the isotope's tabulated quadrupole moment Q (Stone, IAEA, INDC(NDS)-0833, 2021). A site's number counts its element's sites in the structure's order.", "Spin–orbit coupling is left out, which can move the gradients at and beside Pt. In our tests it moved some heavy elements' by next to nothing, and Bi's in Bi₂Se₃ by over half.", "We haven't compared a gradient at Pt with measurement, so the known error doesn't cover it."], "caution": "Some of these results are doubtful; see the notes after them.", "values": {"sites": {"Sc": {"Vzz_1e21_V_per_m2": 3.28, "asymmetry": 0.55, "isotope": "45Sc", "quadrupole_coupling_size_MHz": 17.5, "highest_NQR_line_MHz": 3.62}, "Pt": {"Vzz_1e21_V_per_m2": 10.9, "asymmetry": 0.55, "Vzz_axis": "along c"}, "Al1": {"Vzz_1e21_V_per_m2": -2.27, "asymmetry": 0.73, "isotope": "27Al", "quadrupole_coupling_size_MHz": 8.03, "highest_NQR_line_MHz": 2.22}, "Al2": {"Vzz_1e21_V_per_m2": -4.24, "asymmetry": 0.27, "isotope": "27Al", "quadrupole_coupling_size_MHz": 15.0, "highest_NQR_line_MHz": 4.44}, "Al3": {"Vzz_1e21_V_per_m2": 1.61, "asymmetry": 0.78, "isotope": "27Al", "quadrupole_coupling_size_MHz": 5.69, "highest_NQR_line_MHz": 1.56}}}, "structure": {"cell": {"a": 4.078, "b": 15.115, "c": 6.766}, "sites": [["Sc", "4c", 0, 0.3779, 0.25], ["Pt", "4c", 0, 0.7274, 0.25], ["Al", "4a", 0, 0, 0], ["Al", "4c", 0, 0.5655, 0.25], ["Al", "8f", 0, 0.1802, 0.0508]], "relaxed_in": "r²SCAN", "starting_structure": "a calculated one from the Alexandria database"}, "ground_state": {"method": "r²SCAN", "program": "dft", "energy_above_hull_meV_per_atom": 99, "magnetic_order": "none"}, "notes_on_the_results": {"notes": ["By Löwdin's projections in the DFT code, Pt's d orbitals hold 9.04 electrons, and dxy + dx²−y² − (dxz + dyz)/2 − dz² is −0.01, with z along the axis of Vzz. These counts move charge from anions to cations, so they compare only between sites with like neighbours, and to about 0.03 electron. A positive imbalance makes Vzz more positive, but uneven p orbitals, which aren't counted, often outweigh it.", "The gradient at Pt is what is left of large parts that cancel.", "At Sc, Al1, Al2 and Al3, a coarser mesh of k-points may change the gradient by up to a quarter, or by 0.04 × 10²¹ V/m² where it is small."]}, "run_times": {"this_property": ["r²SCAN single point with electric field gradients (12 atoms, 1,120 k-points): 31 s on 4 vCPUs (Intel Xeon).", "r²SCAN single point with electric field gradients on a coarser k-mesh as a check (12 atoms, 480 k-points): 36 s on 4 vCPUs (Intel Xeon).", "r²SCAN single point (12 atoms, 480 k-points): 9 s on 16 vCPUs (AMD EPYC).", "Together these used 6.9 vCPU-minutes."]}}